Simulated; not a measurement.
{"formula": "Cs3SmF6", "space_group": "C2/m", "property": "effective masses", "method": {"name": "r²SCAN without spin–orbit coupling or phonons, as the bare bands' conductivity masses, averaged over each edge's carriers at 300 K", "program": "Our DFT code and BoltzTraP2 26.3.1"}, "notes": ["A carrier's mass is the harmonic mean over directions.", "The distance to the next band is the least at one k-point, among the states within 0.1 eV of the edge.", "Real 4f levels, which are left out, can lie within the gap, and then take the place of a band edge.", "Coordinates of k are in the reciprocal axes of the conventional cell.", "The remaining notes are on the crystal's structure and ground state.", "Sm is calculated as trivalent, with its 4f electrons held in the core, so their moment and levels are left out. Its PAW file is pslibrary's, regenerated with an added f projector that was set by agreement with VASP.", "Sm's empty 4f level may really lie below the conduction band, and narrow the gap.", "The gap in r²SCAN is usually too narrow, unless a real 4f level lies inside it."], "caution": "Some of these results are doubtful; see the notes after them.", "structure": {"cell": {"a": 11.932, "b": 6.926, "c": 7.148, "beta": 123.76}, "sites": [["Cs", "2a", 0, 0, 0], ["Cs", "4i", 0.2447, 0, 0.73], ["Sm", "2d", 0, 0.5, 0.5], ["F", "4i", 0.2916, 0, 0.1836], ["F", "8j", 0.0653, 0.2735, 0.3551]], "relaxed_in": "r²SCAN", "starting_structure": "a calculated one from the Open Quantum Materials Database"}, "values": {"electron_mass_mₑ": 0.51, "electron_masses_by_direction_mₑ": {"at 5° from the normal to the bc plane": 0.46, "along b": 0.5, "at 5° from c": 0.58}, "electron_density_of_states_mass_mₑ": 0.5, "effective_density_of_conduction_states_at_300_K_per_cm3": 9e+18, "conduction_bottom_at": "Γ", "distance_to_the_next_conduction_band_eV": 1.43, "hole_mass_mₑ": 6.0, "hole_masses_by_direction_mₑ": {"at 5° from the normal to the bc plane": 2.4, "along b": 21, "at 5° from c": 24}, "hole_density_of_states_mass_mₑ": 18, "effective_density_of_valence_states_at_300_K_per_cm3": 1.9e+21, "valence_top_at": "zone-boundary point k = (0.5, 0.5, −0.5)", "distance_to_the_next_valence_band_eV": 0.0}, "ground_state": {"method": "r²SCAN", "program": "our DFT code", "energy_above_hull_meV_per_atom": 17, "magnetic_order_without_4f_moments": "none"}, "notes_on_the_results": {"on_the_method": {"known_error": "We have no test on bands as narrow as its holes', whose masses depend strongly on the functional, and whose real carriers often hop as small polarons."}}, "run_times": {"this_property": ["Our DFT code, r²SCAN single point with band energies (10 atoms, 48 k-points, bands at 68 k-points): 15 s on 4 vCPUs (Intel Xeon).", "Our DFT code, r²SCAN single point with band energies, 4 runs (10 atoms, 48 k-points): from 8 s (bands at 266 k-points) to 15 s (bands at 301 k-points) on 16 vCPUs (Intel Xeon), summing to 45 s.", "BoltzTraP2, band interpolation and Boltzmann transport (10 atoms, 12 bands, 595 irreducible k-points): 8 s on 4 vCPUs (AMD EPYC).", "Together these used 14 vCPU-minutes."]}}